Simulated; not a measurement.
{"formula": "Zr4C3N", "space_group": "R-3m", "property": "optical response and colour of a metal", "method": {"name": "r²SCAN", "program": "dft", "known_error": "In our tests on 21 metals, its reflectance near 633 nm missed the measured one by 4 percentage points in the median, but by 19 to 28 in copper, TiN and AuAl₂, and in an earlier test by 38 in VN."}, "notes": ["The spectrum is that of independent particles, without local fields or spin–orbit coupling. The free electrons' damping isn't calculated, but taken as 0.1 eV. The transitions between bands are smeared by 0.1 eV, and their lifetimes, which would smooth peaks and dips, are left out.", "A reflectance is a flat surface's at normal incidence, and the colour is that of its mirror reflection in daylight. They and ε are means over polarisations. The film is free-standing and has that mean ε, and the sunlight is AM1.5G. The sphere is far smaller than the wavelength, and a value for a range is a mean over photon energy. The dip is the lowest clear local minimum from 390 to 750 nm, and its place is only rough.", "The lowest plasmon is taken as the first energy at which ε₁ rises through zero with an ε₂ under 2, or under 5 if that zero is sharp. The strongest peak of energy loss can lie far higher. Over 8 eV ε₁ often grazes zero, so the plasmon can be many eV wide, and another zero could have counted. Its energy hasn't been tested against measurement."], "caution": "The crystal's structure or ground state is in some doubt; see the notes after the results.", "values": {"unscreened_plasma_energy_of_free_electrons_eV": 4.37, "least_unscreened_plasma_energy_over_polarisations_eV": 3.22, "polarisation_of_plasmon_and_onset": "across c", "lowest_plasmon_eV": 15.97, "interband_onset_eV": 0.32, "reflectance_percent": {"450 nm": 38, "550 nm": 38, "633 nm": 31, "650 nm": 29}, "permittivity_at_633_nm": {"ε1": 8.1, "ε2": 6.5}, "dip_in_reflectance": {"wavelength_nm": 670, "reflectance_percent": 28}, "interband_ε2": {"0.5 eV": 26, "0.75 eV": 20, "1 eV": 11, "1.25 eV": 10, "1.5 eV": 7.6, "2 eV": 6.8, "3 eV": 11, "5 eV": 11}, "colour_CIELAB": {"L*": 67, "a*": -5, "b*": -2, "C*": 5}, "sunlight_absorbed_by_an_opaque_piece_percent": 56, "daylight_through_a_10_nm_film_percent": 39, "width_of_hyperbolic_range_eV": 0.0, "absorption_of_a_small_sphere_in_water_um2_per_um3": {"400 to 700 nm": 12, "700 to 1350 nm": 12}, "mean_interband_ε2_from_800_to_2500_nm": 14}, "structure": {"cell": {"a": 3.314, "c": 32.417}, "sites": [["Zr", "6c", 0, 0, 0.1241], ["Zr", "6c", 0, 0, 0.3745], ["C", "3a", 0, 0, 0], ["C", "6c", 0, 0, 0.2481], ["N", "3b", 0, 0, 0.5]], "relaxed_in": "r²SCAN", "starting_structure": "a calculated one from the Materials Project"}, "ground_state": {"method": "r²SCAN", "program": "dft", "energy_above_hull_meV_per_atom": 7, "magnetic_order": "none"}, "notes_on_the_results": {"notes": ["The free electrons' plasma energy is 4.37 eV (4.8 across c and 3.2 along c). The plasmon is given for light polarised across c, where the crystal conducts best. That polarisation's ε₁ first rises through zero at 1.36 eV, but with an ε₂ of 8.5 that is too damped to count as a plasmon. The lowest zero that is sharp, or has little loss, is the plasmon at 15.97 eV.", "Up to 8 eV, the mean ε₂ of the transitions between bands has local peaks of 27 at 0.6 eV and 11 at 2.5 eV. For light polarised across c, the ε₂ of the transitions between bands first reaches 1 at 0.32 eV. A clear window, in which it stays under 1 just above the plasmon, is looked for only where the plasmon lies under 5 eV.", "Between 0.5 and 5 eV, a small sphere of it in water absorbs with its most prominent peak at 1.40 eV, where its cross-section for each volume is 14 μm² per μm³ and ε is 0.71 + 8.1i for the polarisation that absorbs most. By 5 eV that cross-section has risen further, to 35. The sphere's plasmon needs ε₁ near −3.5 and a small ε₂.", "From 7.06 eV to 7.32 eV, ε₁ is negative for one polarisation and positive for another, and that is the widest of several such stretches. But to count as hyperbolic it has to be larger in size than ε₂ in both, and no such range is 0.05 eV wide. Within that stretch it comes nearest at 7.15 eV, where ε is −0.41 + 8.4i across c and 0.42 + 8.7i along c.", "The remaining notes are on the crystal's structure and ground state.", "The crystal lies 7 meV per atom above another structure of this formula, one from our own calculations in space group Pm-3m."]}, "run_times": {"this_property": ["r²SCAN single point with independent-particle optics (8 atoms, 675 k-points, 53 empty bands): 3.1 min on 4 vCPUs (AMD EPYC)."]}}